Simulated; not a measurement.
{"formula": "B0.969Al0.031As", "space_group": "F-43m", "property": "random alloy", "of": {"alloy": "B1-xAlxAs", "x": 0.031}, "method": {"name": "r²SCAN on a special quasirandom cell of 130 atoms, at 0 K and without the entropy of mixing; the gap is HSE06's without spin–orbit coupling, self-consistent on one k-point, plus what a dense mesh adds in the end members, and with degenerate band edges averaged", "program": "The DFT code, and icet 4.0 for the arrangement", "known_error": "In our tests on 14 alloys of tetrahedral semiconductors, the gap (with spin–orbit coupling, where that was calculated) was on average 0.2 eV narrower than the measured one (mostly at low temperature)."}, "notes": ["The gap with spin–orbit coupling is HSE06's, less the 0.07 eV that the coupling takes from the end members' gaps in r²SCAN, in proportion.", "In our tests two codes' mixing energies differed by up to 1.3 meV per atom, which here would be 0.09 eV in the interaction parameter.", "The cell holds only 2 Al atoms, so it is a rough stand-in for a random alloy, above all for the bowing.", "The distances are means over each shared site's 4 nearest atoms.", "Coordinates of k are in the reciprocal axes of the conventional cell."], "structure": {"cell": {"a": 4.814}, "sites": [[{"B": 0.969, "Al": 0.031}, "4a", 0, 0, 0], ["As", "4c", 0.25, 0.25, 0.25]], "relaxed_in": "r²SCAN", "starting_structure": "one between the relaxed BAs and AlAs, both begun in the structure of BAs, which is a measured one from the Crystallography Open Database"}, "values": {"band_gap_eV": 1.81, "band_gap_with_spin_orbit_eV": 1.74, "gap_type": "indirect", "valence_top_at": "Γ", "conduction_bottom_at": "near k = (0.78, 0, 0)", "gaps_to_the_conduction_edge_at_other_points_eV": {"X": 2.05}, "bowing_at_this_x_eV": 1.2, "end_members_gaps_in_this_structure_eV": {"BAs": 1.83, "AlAs": 2.09}, "mixing_energy_meV_per_atom": 28.7, "interaction_parameter_eV_per_shared_site": 1.927, "formation_energy_eV_per_atom": -0.091, "density_g_per_cm3": 5.13, "volume_Å3_per_atom": 13.94, "volume_above_vegards_law_percent": 0.1, "mean_nearest_neighbour_distances_Å": {"B–As": 2.08, "Al–As": 2.32}}, "ground_state": {"method": "r²SCAN", "program": "dft", "energy_above_hull_meV_per_atom": 47}, "notes_on_the_results": {"notes": ["The bowing is of the gap from Γ to near k = (0.78, 0, 0), which is 1.83 eV in BAs and 2.37 in AlAs.", "Among measured and predicted phases the hull is of B6As (R-3m), As and AlAs (F-43m), and lies 18 meV per atom below the end members in this structure, from which the mixing energy is taken.", "The structure is the supercell's average, in BAs's symmetry, and the atoms lie up to 0.24 Å from its sites. A learned potential took the relaxation's first steps, and DFT finished it.", "The formation energy is relative to α-rhombohedral B, fcc Al and black As (not its usual form)."]}, "run_times": {"this_property": ["r²SCAN single point, 2 runs (2 atoms): 2 s (7×7×7 k-mesh, spin-polarised) and 3 s (11×11×11 k-mesh) on 4 vCPUs (AMD EPYC).", "r²SCAN relaxation (2 atoms, 7×7×7 k-mesh, 4 steps): 3 s on 4 vCPUs (Intel Xeon 6975P-C).", "r²SCAN single point with band energies, 2 runs (2 atoms, 7×7×7 k-mesh): 2 s (bands at 8 k-points) and 5 s (bands at 73 k-points) on 4 vCPUs (AMD EPYC).", "The learned potential PET-MAD, first guess at the structure, which DFT may not use (2 atoms): 17 s on 4 vCPUs (AMD EPYC).", "r²SCAN single point, 4 runs (2 atoms): from 5 s (6×6×6 k-mesh, spin-polarised) to 13 s (520 k-points) on 4 vCPUs (Intel Xeon), summing to 33 s.", "r²SCAN relaxation (2 atoms, 6×6×6 k-mesh, 3 steps): 6 s on 4 vCPUs (Intel Xeon).", "r²SCAN relaxation (130 atoms, 2×2×2 k-mesh, 4 steps): 64 s on 16 vCPUs (AMD EPYC).", "r²SCAN single point with band energies, 6 runs (2 atoms): from 3 s (6×6×6 k-mesh, bands at 11 k-points) to 7 s (65 k-points, bands at 4 k-points) on 4 vCPUs (Intel Xeon), summing to 31 s.", "r²SCAN single point with band energies (130 atoms, 1 k-point, bands at 19 k-points): 2.4 min on 16 vCPUs (Intel Xeon).", "The learned potential PET-MAD, relaxations of the shaken end members, with the choice of their supercell (130 atoms): 88 s on 4 vCPUs (AMD EPYC).", "HSE06 single point with band energies, 4 runs (2 atoms, bands at 4 k-points): from 5 s (6×6×6 k-mesh) to 11 s (65 k-points) on 16 vCPUs (Intel Xeon), summing to 32 s.", "icet and the learned potential PET-MAD, search for a special quasirandom structure, and its relaxation to start DFT from (130 atoms): 31 s on 4 vCPUs (Intel Xeon).", "r²SCAN+SOC single point with band energies, 2 runs (2 atoms, 65 k-points, bands at 4 k-points): 8 to 10 s each on 4 vCPUs (Intel Xeon).", "HSE06 single point with unfolded bands (130 atoms, 1 k-point, bands at 4 k-points): 57 min on 32 vCPUs (Intel Xeon).", "Together these used 31 vCPU-hours.", "Its runs, timed or not, include those on its pure end members."]}}